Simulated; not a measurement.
{"formula": "Sr(VO)2(AsO4)2", "space_group": "P2_12_12_1", "property": "surface energy and band edges", "of": {"face": "(0 1 0)", "terminations": ["O, with VO at 0.23 Å beneath it as cut", "2 O, with O at 0.57 Å beneath it as cut"]}, "method": {"name": "r²SCAN+U (U = 1 eV on V) on a slab", "program": "dft"}, "notes": ["The cut breaks 6.4 Sr–O (2.55 to 2.89 Å) and 6.4 V–O (1.96 to 2.07 Å) bonds per nm², for the two new faces together.", "The slab's two sides differ, so its energy and stress are their means, and any pair of numbers is in the order of the terminations.", "With a U, the d or f electrons at a face may have several states, and no other was sought.", "The slab is bare and stoichiometric. A learned potential (PET-OMat) chose its cut.", "The remaining notes are on the crystal's structure and ground state.", "r²SCAN+U can choose the wrong magnetic order, or give one to a crystal that really has none.", "A U can give moments to a compound with one d electron that really has none, as it does the metal SrVO₃, and VO₂, whose ions really pair."], "caution": "Some of these results are doubtful; see the notes after them.", "structure": {"cell": {"a": 4.909, "b": 12.552, "c": 12.735}, "sites": [["Sr", "4a", 0.2424, 0.0056, 0.2674], ["V", "4a", 0.004, 0.8473, 0.0066], ["V", "4a", 0.2241, 0.2427, 0.0971], ["As", "4a", 0.0447, 0.4675, 0.9983], ["As", "4a", 0.2371, 0.2619, 0.7193], ["O", "4a", 0.0197, 0.1868, 0.223], ["O", "4a", 0.0216, 0.2018, 0.8029], ["O", "4a", 0.0186, 0.7132, 0.4892], ["O", "4a", 0.095, 0.3943, 0.1096], ["O", "4a", 0.0912, 0.8988, 0.6042], ["O", "4a", 0.1032, 0.3653, 0.6506], ["O", "4a", 0.1712, 0.8463, 0.1465], ["O", "4a", 0.1701, 0.4802, 0.4475], ["O", "4a", 0.1777, 0.0583, 0.4554], ["O", "4a", 0.2405, 0.7311, 0.968]], "relaxed_in": "r²SCAN+U (U = 1 eV on V)", "starting_structure": "a calculated one from the Materials Project", "slab": {"atoms": 120, "thickness_A": 25.1, "surface_cell": {"a": 4.91, "b": 12.74, "gamma": 90.0}}}, "values": {"mean_surface_energy_J_per_m2": null, "ionisation_energy_eV": null, "electron_affinity_eV": null}, "ground_state": {"method": "r²SCAN+U", "program": "dft", "energy_above_hull_meV_per_atom": 0, "magnetic_order": "antiferromagnetic", "kind_of_order_is_decided_in_this_method": false}, "notes_on_the_results": {"notes": ["Those differ slightly, which adds to the error of any difference between the runs, and can by itself fail a check.", "As cut, the slab has an electric field inside, from a polar cut or from charge that passes between its sides, and it wasn't relaxed. Another termination of this face needn't have one. Such a field tilts a slab's levels, and makes its energy depend on its thickness. So its figures are unreliable, and none is given as a value.", "The remaining notes are on the crystal's structure and ground state.", "The magnetic order is undecided, since the lowest states are too close to rank with confidence.", "The gap depends on the order: in r²SCAN+U and on the same k-points, another state, with a net moment of 2.0 μB per formula unit, has a gap that is 0.07 eV narrower."], "on_the_method": {"known_error": "None applies, since it gives no value."}}, "run_times": {"this_property": ["The learned potential PET-OMat, first guess at the structure, which DFT may not use (60 atoms): 18 s on 4 vCPUs (AMD EPYC).", "The learned potential PET-OMat, screening and relaxations of candidate slabs, 6 runs: from 7 s (at most 96 atoms) to 18 min (at most 200 atoms, 10 faces) on 16 vCPUs, summing to 31 min.", "r²SCAN+U single point, 15 runs (spin-polarised): from 37 s (60 atoms, 10 k-points, cell with vacuum) to 77 min (180 atoms, 10 k-points, cell with vacuum) on 16 vCPUs, summing to 2.7 h.", "r²SCAN+U single point, 4 runs (spin-polarised, cell with vacuum): from 28 min (120 atoms, 60 k-points) to 86 min (180 atoms, 48 k-points) on 32 vCPUs (Intel Xeon), summing to 3.7 h.", "r²SCAN+U relaxation in a fixed cell, 7 runs (spin-polarised): from 60 s (60 atoms, 20 k-points, 6 steps) to 6.3 min (120 atoms, 4 k-points, cell with vacuum, 11 steps) on 16 vCPUs, summing to 25 min.", "r²SCAN+U relaxation in a fixed cell (180 atoms, 10 k-points, spin-polarised, cell with vacuum, 10 steps): 29 min on 32 vCPUs (Intel Xeon).", "r²SCAN+U single point (180 atoms, 10 k-points, spin-polarised, cell with vacuum): 48 min on 32 vCPUs (Intel Xeon).", "r²SCAN+U single point with band energies, 2 runs (12 k-points, spin-polarised): 19 s (60 atoms, bands at 1 k-point) and 13 min (180 atoms, bands at 22 k-points, cell with vacuum) on 16 vCPUs (AMD EPYC).", "HSE06 single point with band energies (60 atoms, 8 k-points, bands at 1 k-point, spin-polarised): 2.5 min on 32 vCPUs (Intel Xeon).", "HSE06 single point (120 atoms, 4 k-points, spin-polarised, cell with vacuum): 3.6 h on 32 vCPUs (Intel Xeon).", "Together these used 340 vCPU-hours.", "These runs were for 6 cuts of its faces together."]}}